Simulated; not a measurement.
{"formula": "Sr2MnGe2O7", "space_group": "P-42_1m", "property": "dielectric response", "method": {"name": "r²SCAN+U (U = 1.7 eV on Mn) finite displacements for the vibrations and the Born charges, by forces and Berry phases, and HSE06 perturbation theory for the electronic permittivity, at 0 K, in its magnetic order", "program": "dft", "known_error": "In our tests of this method on magnetic insulators in which HSE06 gave a value, most of them with a U, the electronic permittivity was typically 5% from the measured one (12 crystals, whose mean errors reached 10%), and the static one typically 7% (15, many measured at room temperature, whose mean errors reached 21%)."}, "notes": ["Perturbation theory here doesn't take r²SCAN with spin, so the electronic permittivity is HSE06's, on the same structure.", "The indices and the reflectance, at normal incidence, hold well below the gap and above the vibrations, and the polarisability is by Clausius and Mossotti's relation. A single permittivity is a mean over directions, and the single index and the reflectance follow from the mean electronic permittivity. The principal indices are listed lowest first, and the birefringence is their spread.", "Tensors have x along a and y in the plane of a and b, and a Born tensor is that of the atom at its site's listed position, with a row for each direction of the field. An element's sites are numbered in the structure's order.", "The listed frequencies are harmonic, at Γ and transverse, with each degenerate set given once. Stability away from Γ wasn't calculated.", "The static permittivity is for a cell that keeps its shape, so it leaves out any part from a piezoelectric strain.", "The remaining notes are on the crystal's structure and ground state.", "In our tests on oxides of divalent Mn or Ni, the gap in r²SCAN with a U was mostly too narrow, by up to 1.8 eV.", "r²SCAN+U can choose the wrong magnetic order, or give one to a crystal that really has none."], "structure": {"cell": {"a": 8.294, "c": 5.32}, "sites": [["Sr", "4e", 0.1661, 0.6661, 0.4939], ["Mn", "2a", 0, 0, 0], ["Ge", "4e", 0.359, 0.859, 0.0565], ["O", "2c", 0, 0.5, 0.8127], ["O", "4e", 0.3614, 0.8614, 0.7327], ["O", "8f", 0.0806, 0.1843, 0.7835]], "relaxed_in": "r²SCAN+U (U = 1.7 eV on Mn)", "starting_structure": "a calculated one from the Materials Project"}, "values": {"static_permittivity": 9.82, "electronic_permittivity": 2.93, "ionic_permittivity": 6.9, "refractive_index": 1.71, "principal_refractive_indices": [1.708, 1.713, 1.713], "birefringence": 0.005, "reflectance_below_the_gap": 0.069, "electronic_polarisability_Å3_per_formula_unit": 17.1, "static_permittivity_tensor": [[11.1, 0, 0], [0, 11.1, 0], [0, 0, 7.3]], "electronic_permittivity_tensor": [[2.93, 0, 0], [0, 2.93, 0], [0, 0, 2.92]], "born_charges_e": [{"site": "Sr", "mean": 2.49, "tensor": [[2.42, 0.27, -0.16], [0.27, 2.42, -0.16], [-0.04, -0.04, 2.63]]}, {"site": "Mn", "mean": 2.04, "tensor": [[2.32, -0.03, 0], [0.03, 2.32, 0], [0, 0, 1.49]]}, {"site": "Ge", "mean": 2.92, "tensor": [[2.98, 0.04, 0.04], [0.04, 2.98, 0.04], [-0.01, -0.01, 2.8]]}, {"site": "O1", "mean": -2.0, "tensor": [[-2.2, 0.8, 0], [0.8, -2.2, 0], [0, 0, -1.61]]}, {"site": "O2", "mean": -1.75, "tensor": [[-1.55, -0.08, -0.03], [-0.08, -1.55, -0.03], [0.01, 0.01, -2.15]]}, {"site": "O3", "mean": -1.84, "tensor": [[-1.67, -0.25, 0.11], [-0.32, -2.24, -0.03], [0.09, 0.03, -1.61]]}], "infrared_active_frequencies_cm-1": [60, 96, 108, 109, 128, 135, 149, 168, 186, 199, 214, 222, 238, 269, 274, 309, 394, 401, 437, 476, 486, 503, 710, 712, 765, 770, 781, 856], "permittivity_that_each_adds": [0.02, 2.35, 0.22, 0.0, 0.39, 0.63, 0.02, 0.04, 0.46, 0.4, 0.02, 0.16, 0.06, 0.02, 0.02, 1.25, 0.07, 0.02, 0.06, 0.09, 0.0, 0.16, 0.23, 0.08, 0.03, 0.01, 0.08, 0.02], "other_optical_frequencies_cm-1": [59, 60, 98, 105, 129, 131, 139, 149, 204, 205, 210, 252, 297, 304, 359, 413, 442, 463, 514, 718, 768, 782, 789], "highest_polar_longitudinal_frequency_cm-1": 867}, "ground_state": {"method": "r²SCAN+U", "program": "dft", "energy_above_hull_meV_per_atom": 0, "magnetic_order": "antiferromagnetic"}, "notes_on_the_results": {"notes": ["Of the 6.90 that the ions add to the mean permittivity, 2.35 comes from the vibration at 96 cm⁻¹ (kinetic energy 38% Sr, 28% Ge, 22% O and 12% Mn), 1.25 from that at 309 cm⁻¹ (75% O and 24% Ge) and 0.63 from that at 135 cm⁻¹ (64% Sr, 21% Mn and 14% O). The polar vibrations' mean frequency, weighted by what each adds and taken over inverse squares, is 135 cm⁻¹.", "The lowest optical vibration's kinetic energy is 63% Sr and 31% O, and the highest one's 95% O.", "For comparison, the crystal was relaxed again and calculated wholly in PBEsol, with a U of 3.9 eV on Mn. Its volume there is 0.8% smaller. That gives a mean electronic permittivity of 3.29 and a static one of 11.1, with the lowest vibration at 46 cm⁻¹. That relaxation, and any run in PBEsol with phonons or Berry phases, count in this record's times, but not in its values."]}, "run_times": {"this_property": ["r²SCAN+U finite-difference Γ-point phonons with their ground state (24 atoms, 54 k-points, spin-polarised): 2.1 min on one H100 GPU.", "r²SCAN+U single point with Berry-phase polarisation, 14 runs (24 atoms, 96 k-points, spin-polarised): 71 s to 4.7 min each on 16 vCPUs, summing to 40 min.", "r²SCAN+U single point with Berry-phase polarisation, 10 runs (24 atoms, 96 k-points, spin-polarised): 17 to 18 s each on one H100 GPU, summing to 2.9 min.", "HSE06 single point (24 atoms, 16 k-points, spin-polarised): 68 s on 16 vCPUs (Intel Xeon).", "HSE06 DFPT permittivity and Born charges with their ground state (24 atoms, 16 k-points, spin-polarised): 11 min on 32 vCPUs (Intel Xeon).", "PBEsol+U single point (24 atoms, 24 k-points, spin-polarised): 33 s on 4 vCPUs (Intel Xeon Platinum 8488C).", "PBEsol+U single point (24 atoms, 175 k-points, spin-polarised): 17 s on 16 vCPUs (AMD EPYC).", "PBEsol+U relaxation (24 atoms, 24 k-points, spin-polarised, 6 steps): 27 s on 4 vCPUs (AMD EPYC 9R45).", "PBEsol+U single point with band energies (24 atoms, 175 k-points, bands at 43 k-points, spin-polarised): 25 s on 16 vCPUs (AMD EPYC).", "PBEsol+U single point with band energies (24 atoms, 175 k-points, bands at 6 k-points, spin-polarised): 93 s on 4 vCPUs (Intel Xeon 6975P-C).", "PBEsol+U DFPT Γ-point phonons, permittivity and Born charges with their ground state (24 atoms, 54 k-points, 96-point k-mesh for the field's response in a reduced basis, spin-polarised): 25 min on 16 vCPUs (AMD EPYC).", "Together these used 24 vCPU-hours and 5.0 min of an H100."]}}